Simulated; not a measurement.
{"formula": "NbWIr2", "space_group": "Pmmm", "property": "optical response and colour of a metal", "method": {"name": "r²SCAN", "program": "dft", "known_error": "In our tests on 21 metals, its reflectance near 633 nm missed the measured one by 4 percentage points in the median, but by 19 to 28 in copper, TiN and AuAl₂, and in an earlier test by 38 in VN."}, "notes": ["The spectrum is that of independent particles, without local fields or spin–orbit coupling. The free electrons' damping isn't calculated, but taken as 0.1 eV. The transitions between bands are smeared by 0.1 eV, and their lifetimes, which would smooth peaks and dips, are left out.", "A reflectance is a flat surface's at normal incidence, and the colour is that of its mirror reflection in daylight. They and ε are means over polarisations. The film is free-standing and has that mean ε, and the sunlight is AM1.5G. The sphere is far smaller than the wavelength, and a value for a range is a mean over photon energy.", "The lowest plasmon is taken as the first energy at which ε₁ rises through zero with an ε₂ under 2, or under 5 if that zero is sharp. The strongest peak of energy loss can lie far higher. Over 8 eV ε₁ often grazes zero, so the plasmon can be many eV wide, and another zero could have counted. Its energy hasn't been tested against measurement."], "structure": {"cell": {"a": 2.802, "b": 3.9, "c": 5.617}, "sites": [["Nb", "1a", 0, 0, 0], ["W", "1c", 0, 0, 0.5], ["Ir", "2t", 0.5, 0.5, 0.2563]], "relaxed_in": "r²SCAN", "starting_structure": "a calculated one from the Alexandria database"}, "values": {"unscreened_plasma_energy_of_free_electrons_eV": 7.6, "least_unscreened_plasma_energy_over_polarisations_eV": 7.38, "polarisation_of_plasmon_and_onset": "none, as they are those of the mean ε", "lowest_plasmon_eV": 13.77, "interband_onset_eV": null, "reflectance_percent": {"450 nm": 58, "550 nm": 58, "633 nm": 54, "650 nm": 53}, "permittivity_at_633_nm": {"ε1": 11, "ε2": 27}, "interband_ε2": {"0.5 eV": 23, "0.75 eV": 14, "1 eV": 12, "1.25 eV": 11, "1.5 eV": 17, "2 eV": 27, "3 eV": 24, "5 eV": 15}, "colour_CIELAB": {"L*": 80, "a*": -4, "b*": -1, "C*": 4}, "sunlight_absorbed_by_an_opaque_piece_percent": 37, "daylight_through_a_10_nm_film_percent": 13, "width_of_hyperbolic_range_eV": 0.0, "absorption_of_a_small_sphere_in_water_um2_per_um3": {"400 to 700 nm": 8.5, "700 to 1350 nm": 5.8}, "mean_interband_ε2_from_800_to_2500_nm": 14}, "ground_state": {"method": "r²SCAN", "program": "dft", "energy_above_hull_meV_per_atom": 55, "magnetic_order": "none"}, "notes_on_the_results": {"notes": ["The free electrons' plasma energy is 7.60 eV (7.8 along a, 7.4 along b and 7.7 along c). The mean ε₁ first rises through zero at 1.37 eV, but with an ε₂ of 15 that is too damped to count as a plasmon. The lowest zero that is sharp, or has little loss, is the plasmon at 13.77 eV.", "Up to 8 eV, the mean ε₂ of the transitions between bands has a local peak of 33 at 2.3 eV. It is already over 1 at 0.3 eV, the lowest energy that is looked at, so no onset is given. A clear window, in which it stays under 1 just above the plasmon, is looked for only where the plasmon lies under 5 eV.", "At 633 nm, depending on the polarisation, it reflects 56% along a, 48% along b and 57% along c, a contrast of 9 points.", "Between 0.5 and 5 eV, a small sphere of it in water absorbs with its most prominent peak at 1.31 eV, where its cross-section for each volume is 9.8 μm² per μm³ and ε is −2.1 + 12i for the polarisation that absorbs most. By 5 eV that cross-section has risen further, to 37. The sphere's plasmon needs ε₁ near −3.5 and a small ε₂.", "From 2.38 eV to 3.82 eV, ε₁ is negative for one polarisation and positive for another, and that is the widest of several such stretches. But to count as hyperbolic it has to be larger in size than ε₂ in both, and no such range is 0.05 eV wide. Within that stretch it comes nearest at 2.62 eV, where ε is −4.6 + 31i along a, 3.9 + 26i along b and −0.62 + 29i along c."]}, "run_times": {"this_property": ["r²SCAN single point with independent-particle optics (4 atoms, 972 k-points, 486-point k-mesh for the optics, 72 bands, k·p interpolation between the k-points): 88 s on 4 vCPUs (AMD EPYC)."]}}